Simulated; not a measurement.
{"subject": "A step of wet etching: the Si–B bond of SiH₂(OH)–BH₃⁻, attacked in water by H₂O₂ with NH₃, as an oxidant, with 3 further water molecules", "context": "The cluster is a free molecule that stands for one site of boron-doped silicon, with no lattice to hold it. The etchant is met in the SC-1 clean. Clusters and etchants are crossed systematically, so this needn't be a workable etch, and one step's rate isn't a film's etch rate.", "cluster_smiles": "O[SiH2:1][BH3-:2]", "etchant_smiles": "[OH:3][OH:4].N", "numbered_atoms": "1 is the centre, 2 leaves it, and 3 or an atom like it attacks, and parts from 4. Protons on N, O, S and halogens are free to move, so the names are of the starting forms.", "total_charge": -1, "method": {"search": "A learned potential (OrbMol-v2), with a correction for the solvent that we fitted to DFT, searched at random for the complexes, intermediates and saddles, with protons passing directly or by way of the other molecules. It kept only paths on which the named etchant breaks the named bond, though a water may bind the centre too, and which leave the cluster's other bonds whole. So an attack by another of the molecules, on another bond or on a capping group may be faster. Most of that search ran on a quicker network that we taught to copy the potential, which then refined the lowest. All structures are closed shells, so no path by way of radicals, or of the solid's own electrons and holes, was searched.", "structures_and_vibrations": "B3LYP-D4 in PySCF, in a C-PCM continuum of water with SMD's radii (but at least 2 Å for metals), then converged the lowest candidates, followed each saddle downhill to both its ends by relaxations in short steps, and gave the vibrations, by differences of its forces. Its basis is def2-SVP on H to F, and def2-TZVP on heavier atoms without the main groups' f functions, with diffuse functions on N, chalcogens and halogens. Every structure, vibration and energy here is from DFT or beyond. ", "energies": "Final energies are single points by PySCF, in the def2-TZVPD basis with density fitting, in SMD's continuum of water at 25 °C, with SMD18's radii for Br and I and at least 2 Å for each metal. Elements past Kr have def2's scalar-relativistic core potentials, and there is no other relativity, no spin–orbit coupling and no counterpoise correction. The second continuum is C-PCM, with 1.2 times the van der Waals radii (1.32 Å for H, and at least 2.4 Å for metals) and no surface tensions. The values in a vacuum are on the same structures. There most ions with two or more negative charges don't bind their last electrons, which only the basis holds in. CCSD(T) is a composite estimate of its basis limit in a vacuum, with ωB97M-V's solvation energy added: Hartree–Fock in quadruple zeta, MP2's correlation extrapolated from triple and quadruple zeta (both by PySCF), and Psi4's DLPNO-CCSD(T) less its local MP2 in triple zeta, with its normal cut-offs, but for a tight one on pairs and looser ones on triples. The bases are jun-cc-pV(n+d)Z for H, B to F and Al to Cl, cc-pwCVnZ for the d block, and aug-cc-pwCVnZ less its highest diffuse shell for the heavier p block, with core potentials from Cu on. The d block's outer cores and the heavier p block's d shells are correlated, and other cores are frozen. On 14 small reactions of ours, the local approximation was 0.014 eV (0.6% of their mean size) from canonical CCSD(T) on average, and at most 0.04 eV (3%), and bound every complex a little too weakly.", "charges_and_bond_orders": "Charges, Wiberg's bond orders (both in intrinsic atomic orbitals) and frontier levels are ωB97M-V's in SMD. Atoms are numbered by their lines in that point's own structure, and angles are in degrees.", "free_energies": "A free energy adds to each method's energy the zero-point and thermal terms of a rigid rotor and harmonic oscillator, with Grimme's free-rotor entropy for soft modes, at 1 mol/L. Each state is the lowest arrangement that was found for it, with no symmetry number or entropy of conformers, so values are for one bond. Changes of conformer and of hydrogen bonds, the moves of protons away from an intermediate's centre or within the reactants' and products' complexes, and a metal's uptake of water are all taken to be fast.", "barriers_and_rates": "The barrier is the largest rise in free energy along the path, from the separate reactants, their complex, or any intermediate that is reached before that rise's top. B3LYP-D4, with estimated thermal terms, judges which minima off the path are so reached. But where such a minimum seemed deep enough to raise the barrier, and its way in lay within about 30 kJ/mol of that top, ωB97M-V at 25 °C settles it for all methods. Every method's barrier is along the path that is lowest by ωB97M-V, which needn't be its own lowest. Rates are Eyring's, with no tunnelling or recrossing. The continuum is that of pure water at 25 °C at every temperature, which is a rough stand-in for a hot or concentrated bath, and its own entropy is counted in the energy. Bringing molecules together costs a gas's entropy here, so a barrier from the separate reactants probably grows too fast with temperature, by roughly 15 kJ/mol in 100 K, and these rates give no reliable activation energy."}, "known_errors": "These calculations missed their check against measurements, in every method. On 31 measured rates of molecules in water, ωB97M-V's barriers are 13 kJ/mol (17%) off on average, which is over a hundredfold in rate. It orders 49 of 53 clearly different pairs of molecules' rates rightly, but its differences are about as far off as the measured ones are large. Against 19 etch rates of Si, Ge and their compounds, each taken as one site's barrier, it's 27 kJ/mol (30%) off, and orders only 16 of 21 clear pairs rightly, so it doesn't predict selectivities. Its 22 activation energies are 30 kJ/mol (51%) too low on average. No molecule tested an oxidation, fluoride's attack on Si, or any bond of Si or Ge but Si–O, and nothing tested HfO₂, ZrO₂, a low-k film or any III–V compound but AlN. In our oxidations by peroxides, ωB97M-V is on average 14 kJ/mol (about 12% of the barrier) above CCSD(T) at 100 highest saddles whose O–O is over 1.7 Å, by up to 49, but on average level with it at 292 shorter ones. So a barrier with a long O–O is probably too high, and its choice between two mechanisms with unlike O–O lengths is unreliable. The products' complex is the lowest oxidised form that was found, which may lie further steps beyond the last saddle. In our own tests, three new searches in place of the one, with an earlier and less thorough way of following them up, moved 102 barriers by 4 kJ/mol (6%) on average, 13 of them by over 10, and by at most 26. Converging and vibrating the structures again in a triple-zeta basis on every atom moved 21 smaller cases' barriers by 1.2 kJ/mol (1.4%) on average, and by at most 4. The forces leave out the grid's response. Adding it, on a finer grid, moved 34 structures' free energies by 0.3 kJ/mol on average (0.4% of a typical barrier), and by at most 3.", "separate_reactants": {"about": "The zero of every level is the cluster alone at 1 mol/L, and the etchant together with its waters at 1 mol/L, each in the continuum. That leaves out the coming together of NH₃ and H₂O₂ from a dilute bath, whose free energy is +3 kJ/mol by ωB97M-V at 1 mol/L, from three waters round each.", "cluster": {"centre": "Si2", "centre's_charge": 0.96, "centre's_neighbours": [{"atoms": "Si2–B1", "group": "BH₃, which leaves", "length_ang": 1.992, "bond_order": 1.02, "charge": -0.78}, {"atoms": "Si2–O3", "group": "OH", "length_ang": 1.71, "bond_order": 0.7, "charge": -0.94, "hydrogen_bonds_accepted": 0, "angle_from_the_leaving_atom": 115}, {"atoms": "Si2–H7", "group": "H", "length_ang": 1.504, "bond_order": 0.9, "charge": -0.21, "angle_from_the_leaving_atom": 117}, {"atoms": "Si2–H8", "group": "H", "length_ang": 1.509, "bond_order": 0.88, "charge": -0.23, "angle_from_the_leaving_atom": 115}], "highest_filled_eV": -8.628, "lowest_empty_eV": 1.025}, "etchant_with_its_waters": {"molecules": "H₂O₂ + NH₃ + 3 H₂O", "highest_filled_eV": -10.094}}, "mechanism": "oxidation in one step", "lowest_path_found": [{"point": "the reactants' complex", "molecules": "BSiH₆O⁻ + H₂O₂ + NH₃ + 3 H₂O", "free_energy_at_25_C_kJ_per_mol": {"ωB97M-V": 20.6, "PBE0-D3(BJ)": 17.9, "r²SCAN-D4": 14.4, "LC-ωPBE-D3(BJ)": 24.3, "CCSD(T)": 22.9, "ωB97M-V in C-PCM": 20.8}, "energy_without_thermal_terms_by_ωB97M-V_kJ_per_mol": -42.2, "centre": "Si2", "centre's_charge": 0.94, "centre's_neighbours": [{"atoms": "Si2–B3", "group": "BH₃, which leaves", "length_ang": 1.994, "bond_order": 1.02, "charge": -0.79}, {"atoms": "Si2–O1", "group": "OH", "length_ang": 1.709, "bond_order": 0.69, "charge": -0.89, "hydrogen_bonds_accepted": 1, "angle_from_the_leaving_atom": 116}, {"atoms": "Si2–H11", "group": "H", "length_ang": 1.508, "bond_order": 0.89, "charge": -0.21, "angle_from_the_leaving_atom": 114}, {"atoms": "Si2–H12", "group": "H", "length_ang": 1.502, "bond_order": 0.91, "charge": -0.2, "angle_from_the_leaving_atom": 116}]}, {"point": "saddle 1", "what": "Between the two ends of its descents, Si2–O5 forms, B3–O5 forms, Si2–B3 breaks and O4–O5 breaks.", "unstable_mode_per_cm": "552i", "that_mode_mostly_changes": ["O4–O5", "B3–O5"], "free_energy_at_25_C_kJ_per_mol": {"ωB97M-V": 111.2, "PBE0-D3(BJ)": 100.5, "r²SCAN-D4": 62.2, "LC-ωPBE-D3(BJ)": 133.5, "CCSD(T)": 99.0, "ωB97M-V in C-PCM": 115.5}, "energy_without_thermal_terms_by_ωB97M-V_kJ_per_mol": 51.2, "centre": "Si2", "centre's_charge": 1.02, "centre's_neighbours": [{"atoms": "Si2–B3", "group": "BH₃, which leaves", "length_ang": 2.089, "bond_order": 0.83, "charge": -0.74}, {"atoms": "Si2–O1", "group": "OH", "length_ang": 1.754, "bond_order": 0.6, "charge": -0.88, "hydrogen_bonds_accepted": 1, "angle_from_the_leaving_atom": 127}, {"atoms": "Si2–O5", "group": "O(O)", "length_ang": 1.813, "bond_order": 0.46, "charge": -0.53, "hydrogen_bonds_accepted": 2, "angle_from_the_leaving_atom": 81}, {"atoms": "Si2–H11", "group": "H", "length_ang": 1.565, "bond_order": 0.75, "charge": -0.31, "angle_from_the_leaving_atom": 93}, {"atoms": "Si2–H12", "group": "H", "length_ang": 1.511, "bond_order": 0.85, "charge": -0.25, "angle_from_the_leaving_atom": 122}], "other_changing_bonds": [{"atoms": "B3–O5", "length_ang": 2.549, "bond_order": 0.12}, {"atoms": "O4–O5", "length_ang": 1.665, "bond_order": 0.79}], "other_imaginary_modes_counted_as_real_per_cm": ["6i"]}, {"point": "the products' complex", "molecules": "SiH₃O₂⁻ + BH₆N + 4 H₂O", "free_energy_at_25_C_kJ_per_mol": {"ωB97M-V": -461.6, "PBE0-D3(BJ)": -450.4, "r²SCAN-D4": -460.6, "LC-ωPBE-D3(BJ)": -454.4, "CCSD(T)": -474.3, "ωB97M-V in C-PCM": -459.2}, "energy_without_thermal_terms_by_ωB97M-V_kJ_per_mol": -543.1, "centre": "Si2", "centre's_charge": 1.33, "centre's_neighbours": [{"atoms": "Si2–B3", "group": "BH₃(N), which leaves", "length_ang": 4.498, "bond_order": 0, "charge": -0.15}, {"atoms": "Si2–O1", "group": "OH", "length_ang": 1.675, "bond_order": 0.7, "charge": -0.93, "hydrogen_bonds_accepted": 1}, {"atoms": "Si2–O4", "group": "O", "length_ang": 1.6, "bond_order": 0.95, "charge": -1.09, "hydrogen_bonds_accepted": 2}, {"atoms": "Si2–H11", "group": "H", "length_ang": 1.497, "bond_order": 0.84, "charge": -0.24}, {"atoms": "Si2–H12", "group": "H", "length_ang": 1.491, "bond_order": 0.85, "charge": -0.23}]}], "barrier": {"at_25_C_kJ_per_mol": {"ωB97M-V": 111.2, "PBE0-D3(BJ)": 100.5, "r²SCAN-D4": 62.2, "LC-ωPBE-D3(BJ)": 133.5, "CCSD(T)": 99.0, "ωB97M-V in C-PCM": 115.5}, "range_over_the_methods_kJ_per_mol": 71.3, "that_range_as_percent_of_ωB97M-V's_barrier": 64, "by_ωB97M-V_it_runs": "from the separate reactants to saddle 1", "its_parts_by_ωB97M-V_kJ_per_mol": {"energy_in_a_vacuum": 41.4, "the_continuum": 9.8, "zero_point_energy": 8.4, "thermal_enthalpy": -1.9, "minus_T_times_entropy": 53.6}, "the_same_rise_by_the_structures'_B3LYP-D4_kJ_per_mol": 100.9}, "rates": [{"celsius": 25, "barrier_by_ωB97M-V_kJ_per_mol": 111.2, "log10_of_the_rate_per_second_with_1_mol_per_L_of_etchant_with_its_parts_together": {"ωB97M-V": -6.7, "PBE0-D3(BJ)": -4.8, "r²SCAN-D4": 1.9, "LC-ωPBE-D3(BJ)": -10.6, "CCSD(T)": -4.6, "ωB97M-V in C-PCM": -7.4}}, {"celsius": 80, "barrier_by_ωB97M-V_kJ_per_mol": 121.0, "log10_of_the_rate_per_second_with_1_mol_per_L_of_etchant_with_its_parts_together": {"ωB97M-V": -5.0, "PBE0-D3(BJ)": -3.4, "r²SCAN-D4": 2.2, "LC-ωPBE-D3(BJ)": -8.3, "CCSD(T)": -3.2, "ωB97M-V in C-PCM": -5.7}}], "another_path": {"mechanism": "oxidation in several steps", "points": ["the reactants' complex", {"point": "saddle 2", "what": "Between the two ends of its descents, Si2–O5 forms and H17 moves from O5 to N6.", "unstable_mode_per_cm": "66i", "that_mode_mostly_changes": ["Si2–O5"], "free_energy_at_25_C_kJ_per_mol": {"ωB97M-V": 72.5, "PBE0-D3(BJ)": 75.8, "r²SCAN-D4": 68.8, "LC-ωPBE-D3(BJ)": 77.3, "CCSD(T)": 80.7, "ωB97M-V in C-PCM": 82.2}, "energy_without_thermal_terms_by_ωB97M-V_kJ_per_mol": 11.1, "centre": "Si2", "centre's_charge": 0.9, "centre's_neighbours": [{"atoms": "Si2–B3", "group": "BH₃, which leaves", "length_ang": 2.013, "bond_order": 1.01, "charge": -0.78}, {"atoms": "Si2–O1", "group": "OH", "length_ang": 1.769, "bond_order": 0.59, "charge": -0.91, "hydrogen_bonds_accepted": 1, "angle_from_the_leaving_atom": 106}, {"atoms": "Si2–O5", "group": "O(O)", "length_ang": 2.479, "bond_order": 0.17, "charge": -0.6, "hydrogen_bonds_accepted": 1, "angle_from_the_leaving_atom": 86}, {"atoms": "Si2–H11", "group": "H", "length_ang": 1.505, "bond_order": 0.89, "charge": -0.21, "angle_from_the_leaving_atom": 121}, {"atoms": "Si2–H12", "group": "H", "length_ang": 1.493, "bond_order": 0.9, "charge": -0.21, "angle_from_the_leaving_atom": 124}], "other_changing_bonds": [{"atoms": "O5–H17", "length_ang": 1.506, "bond_order": 0.21}, {"atoms": "N6–H17", "length_ang": 1.108, "bond_order": 0.66}]}, {"point": "intermediate 1", "what": "an adduct", "molecules": "BSiH₇O₃²⁻ + NH₄⁺ + 3 H₂O", "free_energy_at_25_C_kJ_per_mol": {"ωB97M-V": 69.9, "PBE0-D3(BJ)": 68.4, "r²SCAN-D4": 61.3, "LC-ωPBE-D3(BJ)": 72.9, "CCSD(T)": 75.9, "ωB97M-V in C-PCM": 75.5}, "energy_without_thermal_terms_by_ωB97M-V_kJ_per_mol": 6.6, "centre": "Si2", "centre's_charge": 0.92, "centre's_neighbours": [{"atoms": "Si2–B3", "group": "BH₃, which leaves", "length_ang": 2.024, "bond_order": 0.98, "charge": -0.79}, {"atoms": "Si2–O1", "group": "OH", "length_ang": 1.84, "bond_order": 0.5, "charge": -0.91, "hydrogen_bonds_accepted": 1, "angle_from_the_leaving_atom": 99}, {"atoms": "Si2–O5", "group": "O(O)", "length_ang": 2.044, "bond_order": 0.34, "charge": -0.54, "hydrogen_bonds_accepted": 1, "angle_from_the_leaving_atom": 90}, {"atoms": "Si2–H11", "group": "H", "length_ang": 1.512, "bond_order": 0.86, "charge": -0.23, "angle_from_the_leaving_atom": 127}, {"atoms": "Si2–H12", "group": "H", "length_ang": 1.505, "bond_order": 0.89, "charge": -0.23, "angle_from_the_leaving_atom": 122}], "imaginary_modes_counted_as_real_per_cm": ["16i"]}, {"point": "saddle 3", "what": "Between the two ends of its descents, B3–O5 forms, Si2–B3 breaks, O4–O5 breaks, H18 moves from N6 to O7 and H21 moves from O7 to O4.", "unstable_mode_per_cm": "537i", "that_mode_mostly_changes": ["O4–O5", "B3–O5"], "free_energy_at_25_C_kJ_per_mol": {"ωB97M-V": 111.6, "PBE0-D3(BJ)": 99.7, "r²SCAN-D4": 64.3, "LC-ωPBE-D3(BJ)": 132.5, "CCSD(T)": 104.8, "ωB97M-V in C-PCM": 119.3}, "energy_without_thermal_terms_by_ωB97M-V_kJ_per_mol": 49.7, "centre": "Si2", "centre's_charge": 0.98, "centre's_neighbours": [{"atoms": "Si2–B3", "group": "BH₃, which leaves", "length_ang": 2.101, "bond_order": 0.8, "charge": -0.73}, {"atoms": "Si2–O1", "group": "OH", "length_ang": 1.832, "bond_order": 0.49, "charge": -0.91, "hydrogen_bonds_accepted": 1, "angle_from_the_leaving_atom": 94}, {"atoms": "Si2–O5", "group": "O(O)", "length_ang": 1.812, "bond_order": 0.52, "charge": -0.56, "hydrogen_bonds_accepted": 1, "angle_from_the_leaving_atom": 79}, {"atoms": "Si2–H11", "group": "H", "length_ang": 1.508, "bond_order": 0.87, "charge": -0.23, "angle_from_the_leaving_atom": 123}, {"atoms": "Si2–H12", "group": "H", "length_ang": 1.504, "bond_order": 0.87, "charge": -0.24, "angle_from_the_leaving_atom": 126}], "other_changing_bonds": [{"atoms": "B3–O5", "length_ang": 2.509, "bond_order": 0.14}, {"atoms": "O4–O5", "length_ang": 1.689, "bond_order": 0.75}]}, "the products' complex"], "barrier_at_25_C_kJ_per_mol": {"ωB97M-V": 111.6, "PBE0-D3(BJ)": 99.7, "r²SCAN-D4": 68.8, "LC-ωPBE-D3(BJ)": 132.5, "CCSD(T)": 104.8, "ωB97M-V in C-PCM": 119.3}}, "net_reaction": {"about": "That bond's reaction with the neutral reagent, between separate molecules in the continuum with no explicit water, each at 1 mol/L but for water, which is pure. The path's own products may differ from these, as by taking up water. Against eight measured equilibria, ωB97M-V's net reactions are 28 kJ/mol (109%) too favourable for the four in which HF replaces a borate's OH, and 6 (47%) off on average for the rest.", "smiles": "OO + [BH3-][SiH2]O >> O + [BH3-]O[SiH2]O", "free_energy_at_25_C_kJ_per_mol": {"ωB97M-V": -477.3, "PBE0-D3(BJ)": -457.5, "r²SCAN-D4": -468.5, "LC-ωPBE-D3(BJ)": -468.9, "CCSD(T)": -489.1, "ωB97M-V in C-PCM": -475.6}, "energy_without_thermal_terms_by_ωB97M-V_kJ_per_mol": -498.0}, "starts_in_the_search": 7437, "series": ["SiH₂(OH) bound to a dopant, in which what changes is the group that leaves", "SiH₂(OH)–BH₃⁻ with each etchant"], "structures_ang": {"the separate cluster": ["B 1.036 -0.661 -0.185", "Si -0.645 0.398 -0.329", "O -1.423 0.702 1.164", "H 1.518 -0.784 -1.320", "H 0.787 -1.776 0.290", "H 1.832 -0.053 0.545", "H -1.763 -0.203 -1.136", "H -0.500 1.759 -0.964", "H -0.841 0.617 1.934"], "the reactants' complex": ["O -0.131 -0.324 -1.582", "Si -0.810 -1.802 -1.059", "B 0.003 -2.619 0.569", "O -0.384 1.865 0.885", "O -0.658 2.031 -0.523", "N -2.384 0.352 1.701", "O 1.832 2.928 -1.423", "O 2.547 0.211 -1.219", "O 1.689 0.084 1.418", "H -0.507 1.112 -0.907", "H -0.780 -2.691 -2.277", "H -2.261 -1.425 -0.963", "H -0.181 -1.893 1.555", "H 1.213 -2.790 0.384", "H -0.552 -3.708 0.761", "H -1.983 -0.573 1.882", "H 0.855 -0.253 -1.529", "H -1.199 1.316 1.221", "H -2.858 0.650 2.557", "H -3.105 0.226 0.987", "H 0.910 2.728 -1.139", "H 1.745 3.293 -2.316", "H 2.393 0.120 -0.248", "H 2.419 1.173 -1.379", "H 1.199 -0.763 1.407", "H 0.987 0.754 1.237"], "saddle 1": ["O -1.615 -0.139 -1.738", "Si -1.589 -1.207 -0.347", "B 0.027 -2.334 0.348", "O -1.216 1.681 0.424", "O -0.698 0.103 0.535", "N 1.785 0.639 -0.359", "O 0.153 0.286 3.100", "O 0.623 0.835 -2.925", "O 0.855 2.784 1.874", "H -2.120 -0.526 -2.468", "H -2.154 -2.380 -1.216", "H -2.848 -1.029 0.468", "H 0.821 -1.908 1.187", "H -0.566 -3.333 0.777", "H 0.613 -2.589 -0.713", "H -1.404 1.661 -0.531", "H 0.848 0.364 0.064", "H 2.109 1.511 0.071", "H 2.478 -0.099 -0.208", "H 1.616 0.771 -1.378", "H 0.808 -0.414 3.241", "H -0.191 0.120 2.183", "H -0.203 0.458 -2.518", "H 0.894 0.183 -3.589", "H 0.139 2.549 1.239", "H 0.837 2.013 2.476"], "the products' complex": ["O -0.943 0.834 -1.683", "Si -2.215 0.684 -0.603", "B 1.817 2.229 0.657", "O -1.955 -0.401 0.544", "O -0.444 0.295 2.589", "N 1.652 0.906 -0.220", "O 1.425 -1.535 1.605", "O -0.551 -2.469 -0.141", "O -0.113 -1.583 -2.677", "H -0.679 0.001 -2.149", "H -3.433 0.355 -1.407", "H -2.365 2.071 -0.076", "H 2.811 2.102 1.373", "H 0.801 2.370 1.344", "H 1.938 3.188 -0.106", "H -1.048 0.056 1.816", "H 0.022 1.094 2.283", "H 1.629 0.053 0.360", "H 2.425 0.790 -0.881", "H 0.781 0.917 -0.774", "H 0.815 -2.001 0.992", "H 0.822 -0.925 2.092", "H -1.157 -1.697 0.141", "H -1.046 -3.282 0.039", "H -0.269 -2.044 -1.813", "H -0.717 -2.007 -3.305"], "saddle 2": ["O -2.247 -1.320 -0.757", "Si -1.091 -0.875 0.508", "B 0.272 -2.356 0.536", "O -0.378 1.443 2.637", "O 0.320 0.218 2.228", "N 1.912 1.102 0.355", "O 0.126 3.490 0.838", "O 1.474 -0.603 -1.997", "O -1.119 -0.392 -3.061", "H -2.391 -2.274 -0.832", "H -2.032 -0.677 1.665", "H -0.838 0.484 -0.055", "H 1.328 -2.045 1.093", "H -0.236 -3.328 1.112", "H 0.503 -2.696 -0.637", "H -1.314 1.184 2.552", "H 1.272 0.695 1.163", "H 1.614 2.074 0.197", "H 2.899 1.090 0.626", "H 1.785 0.555 -0.518", "H -0.118 2.775 1.475", "H -0.582 3.480 0.178", "H 1.273 -1.377 -1.431", "H 0.610 -0.429 -2.438", "H -1.446 0.512 -3.183", "H -1.594 -0.729 -2.255"], "intermediate 1": ["O 1.618 1.445 -1.470", "Si 1.595 -0.128 -0.516", "B 0.435 -1.223 -1.761", "O 2.279 -1.280 2.074", "O 1.633 -1.673 0.821", "N -0.822 -2.108 1.681", "O -0.230 3.203 -0.860", "O -2.328 -0.486 -0.078", "O -2.019 2.089 0.844", "H 1.598 1.282 -2.425", "H 1.156 0.653 0.701", "H 3.095 -0.252 -0.507", "H -0.577 -0.559 -2.045", "H 1.073 -1.368 -2.817", "H 0.101 -2.331 -1.326", "H 2.018 -0.340 2.152", "H -1.088 -3.093 1.596", "H -1.466 -1.522 1.101", "H 0.195 -1.962 1.320", "H -0.896 -1.831 2.664", "H 0.243 3.950 -0.462", "H 0.488 2.532 -1.099", "H -2.237 0.446 0.240", "H -1.666 -0.568 -0.797", "H -1.365 2.524 0.232", "H -2.836 2.598 0.739"], "saddle 3": ["O -2.245 -1.327 -0.640", "Si -1.227 -0.636 0.717", "B 0.147 -2.226 0.711", "O -0.320 1.430 2.709", "O -0.044 -0.059 1.961", "N 1.893 0.989 0.319", "O 0.356 3.378 0.964", "O 1.534 0.088 -2.358", "O -0.941 -0.930 -2.911", "H -2.412 -2.274 -0.524", "H -2.385 -0.559 1.680", "H -1.120 0.638 -0.076", "H 1.076 -2.280 1.516", "H -0.618 -3.185 0.881", "H 0.579 -2.199 -0.444", "H -1.268 1.318 2.891", "H 1.253 0.475 0.984", "H 1.604 1.983 0.353", "H 2.870 0.897 0.609", "H 1.774 0.623 -0.653", "H 0.007 2.693 1.598", "H -0.346 3.486 0.304", "H 2.142 -0.641 -2.552", "H 0.631 -0.280 -2.548", "H -1.478 -0.312 -3.428", "H -1.462 -1.089 -2.064"]}, "run_times": ["search by a learned potential (OrbMol-v2) plus a model of solvation (26 atoms): 543 s on 32 vCPUs (AMD EPYC).", "convergence of saddles, with the descents to their ends, by B3LYP-D4 in C-PCM water, in PySCF, 6 runs (26 atoms): 448 to 1,723 s each on 8 vCPUs (AMD EPYC, Intel Xeon).", "relaxation of the lowest candidates by B3LYP-D4 in C-PCM water, in PySCF, 3 runs (26 atoms): 305 to 725 s each on 8 vCPUs (AMD EPYC, Intel Xeon).", "vibrations by B3LYP-D4 in C-PCM water, in PySCF, 7 runs (17 to 26 atoms): 131 to 890 s each on 16 vCPUs (AMD EPYC, Intel Xeon).", "search by a learned potential (OrbMol-v2) plus a model of solvation, 4 runs (3 to 10 atoms): 10 to 190 s each on 4 vCPUs (AMD EPYC, Intel Xeon).", "relaxation of the lowest candidates by B3LYP-D4 in C-PCM water, in PySCF, 5 runs (3 to 17 atoms): 17 to 174 s each on 4 vCPUs (AMD EPYC).", "vibrations by B3LYP-D4 in C-PCM water, in PySCF, 4 runs (3 to 10 atoms): 7 to 105 s each on 4 vCPUs (AMD EPYC).", "search by a learned potential (OrbMol-v2) plus a model of solvation (17 atoms): 508 s on 16 vCPUs (AMD EPYC).", "def2-TZVPD single points in PySCF, in four functionals in SMD water, and in ωB97M-V also in C-PCM and a vacuum, 11 runs (3 to 26 atoms): 18 to 859 s each on 4 vCPUs (AMD EPYC, Intel Xeon)."]}